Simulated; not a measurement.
{"formula": "Cs2PdSe8", "space_group": "I4_1/acd", "property": "the band gap in LAK, TASK, mTASK or HLE17, semilocal stand-ins for a hybrid", "method": {"name": "a meta-GGA made for gaps, starting from the crystal as relaxed in r²SCAN+rVV10", "program": "VASP 6.6.1", "settings": {"functional": "HLE17"}, "run_in": "HLE17", "in_general": "Each meta-GGA is self-consistent on the ground state's structure and magnetic order, without spin–orbit coupling. Against measured gaps, our mean signed errors for s–p semiconductors and for insulators over 4.5 eV were: TASK +0.1 and −0.5 eV, mTASK +0.4 and +0.5, LAK −0.2 and −2.4, HLE17 −0.3 and −1.7, and r²SCAN −0.6 and −2.5. All were low for oxides with empty d shells, and TASK averaged −0.7 in oxides and fluorides. VASP gives the levels, and our own scripts find the band edges. Any check in GPAW calls Libxc through a wrapper of our own for LAK and HLE17, and makes some of its PAW files afresh.", "caveats": ["HLE17's authors scaled its exchange and correlation empirically, partly to match semiconductors' measured band gaps, and this crystal may have been among those used."]}, "values": {"band_gap_in_HLE17_in_eV": 1.47, "excess_of_the_least_direct_gap_over_the_band_gap_in_HLE17_in_eV": 0}, "structure": {"origin_choice": 2, "cell": {"a": 15.015, "c": 12.819}, "sites": [["Cs", "16f", 0.1164, 0.3664, 0.125], ["Pd", "8a", 0, 0.25, 0.375], ["Se", "32g", 0.0295, 0.0902, 0.8856], ["Se", "32g", 0.0953, 0.0031, 0.343]], "relaxed_in": "r²SCAN+rVV10", "starting_structure": "a calculated one from the Materials Project"}, "notes_on_the_results": {"notes": ["Band gap in HLE17, by VASP, on the structure that r²SCAN+rVV10 gave: 1.47 eV, direct, at a point near k = (1, 0, 0.07). Here k is in the reciprocal axes of the conventional cell.", "Band gap in r²SCAN+rVV10 itself, by our DFT code in the ground state: 1.37 eV, direct, at a point near k = (1, 0, 0.07)."]}, "run_times": {"this_calculation": ["VASP, HLE17 ground state and band-edge search (44 atoms, 2×2×2 k-mesh): 66 min on 16 vCPUs (Intel Xeon)."]}}